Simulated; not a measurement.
{"formula": "Cs4GaBr7", "space_group": "C2", "property": "electric field gradients and quadrupole couplings", "method": {"name": "r²SCAN+rVV10", "program": "dft", "known_error": "In our tests on 74 crystals, 83 quadrupole couplings of various elements lay typically 10% from the measured ones, and within 25% four times in five, though small ones can be far off."}, "notes": ["The gradients are for atoms at rest. Vzz is the tensor's principal value of largest size. A coupling is the size of eQVzz/h, for the isotope's tabulated quadrupole moment Q (Stone, IAEA, INDC(NDS)-0833, 2021). A site's number counts its element's sites in the structure's order.", "The remaining notes are on the crystal's structure and ground state.", "The gap of a halide in r²SCAN+rVV10 is typically 25 to 35% too narrow, by our tests."], "structure": {"cell": {"a": 15.051, "b": 7.145, "c": 10.45, "beta": 119.95}, "sites": [["Cs", "4c", 0.1328, 0.0078, 0.8249], ["Cs", "4c", 0.148, 0.5, 0.5171], ["Ga", "2a", 0, 0.4866, 0], ["Br", "2a", 0, 0.8128, 0], ["Br", "4c", 0.0966, 0.5018, 0.8324], ["Br", "4c", 0.122, 0.9979, 0.4782], ["Br", "4c", 0.1345, 0.3057, 0.1766]], "relaxed_in": "r²SCAN+rVV10", "starting_structure": "a guess, made by putting other elements into a known structure and scaling its cell"}, "values": {"sites": {"Cs1": {"Vzz_1e21_V_per_m2": -1.64, "asymmetry": 0.43, "isotope": "133Cs", "quadrupole_coupling_size_MHz": 0.136, "highest_NQR_line_MHz": 0.029}, "Cs2": {"Vzz_1e21_V_per_m2": -4.64, "asymmetry": 0.69, "isotope": "133Cs", "quadrupole_coupling_size_MHz": 0.385, "highest_NQR_line_MHz": 0.078}, "Ga": {"Vzz_1e21_V_per_m2": 9.7, "asymmetry": 0.27, "isotope": "69Ga", "quadrupole_coupling_size_MHz": 40.1, "highest_NQR_line_MHz": 20.3}, "Br1": {"Vzz_1e21_V_per_m2": 42.9, "asymmetry": 0.18, "Vzz_axis": "along b (towards a neighbouring Ga)", "isotope": "79Br", "quadrupole_coupling_size_MHz": 320, "highest_NQR_line_MHz": 161}, "Br2": {"Vzz_1e21_V_per_m2": 17.3, "asymmetry": 0.16, "Vzz_axis": "towards a neighbouring Ga", "isotope": "79Br", "quadrupole_coupling_size_MHz": 129, "highest_NQR_line_MHz": 64.7}, "Br3": {"Vzz_1e21_V_per_m2": 3.41, "asymmetry": 0.35, "Vzz_axis": "at 90° to its shortest bond (to Cs)", "isotope": "79Br", "quadrupole_coupling_size_MHz": 25.4, "highest_NQR_line_MHz": 13.0}, "Br4": {"Vzz_1e21_V_per_m2": 41.3, "asymmetry": 0.09, "Vzz_axis": "towards a neighbouring Ga", "isotope": "79Br", "quadrupole_coupling_size_MHz": 308, "highest_NQR_line_MHz": 154}}}, "ground_state": {"method": "r²SCAN+rVV10", "program": "dft", "energy_above_hull_meV_per_atom": 84, "magnetic_order": "none"}, "notes_on_the_results": {"notes": ["By Löwdin's projections, Br1's p orbital along the axis of Vzz holds 1.51 electrons, and the two across it 1.88 each on average; Br2's p orbital along the axis of Vzz holds 1.70 electrons, and the two across it 1.85 each on average; Br4's p orbital along the axis of Vzz holds 1.52 electrons, and the two across it 1.87 each on average. These counts move charge from anions to cations, so they compare only between sites with like neighbours, and to about 0.03 electron. In our tests such counts followed large changes of a gradient, but not always those of about 10%."]}, "run_times": {"this_property": ["r²SCAN+rVV10 single point with electric field gradients (12 atoms, 100 k-points): 12 s on 16 vCPUs (AMD EPYC).", "r²SCAN+rVV10 single point (12 atoms, 100 k-points): 40 s on 16 vCPUs (Intel Xeon).", "Together these used 14 vCPU-minutes."]}}